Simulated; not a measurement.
{"formula": "Dy2Cu(SO4)2(TeO3)2", "space_group": "P-1", "property": "lattice thermal conductivity", "of": {"temperature_K": 600}, "method": {"name": "the phonons' Boltzmann equation with three-phonon, four-phonon and isotope scattering but none by spins, and wave-like tunnelling between branches, on forces from r²SCAN", "program": "Our DFT code, phono3py 4.13 and FourPhonon 1.3, with our own scripts for the force constants", "known_error": "In our test of r²SCAN near 300 K on 7 crystals with such strongly damped phonons, it was typically a factor of 1.4 from the measured value, and mostly too low. None of those was a metal or a magnet, or held hydrogen."}, "notes": ["The conductivity is a mean over directions, for the perfect lattice as it is at 0 K, whether or not that survives to this temperature.", "The force constants were fitted to the forces in 70 randomly displaced supercells, with Born charges found by perturbation theory in our DFT code with PBEsol+U, on the crystal as relaxed in that, with a U of 7 eV on Cu.", "The forces are those of the antiferromagnetic state that was calculated, at 0 K. Heat that the spins carry is left out, and so is their scattering of phonons. That scattering would lower the lattice's part, above all where the spins are disordered. In our test at 300 K, MnF₂, MnO and MnTe, and NiO and Fe₂O₃ with a U, came out at 0.7 to 1.4 times their measured conductivities, but Cr₂O₃ at 3.4 times.", "The strongest bonds set the cubic forces' share, which says little of a loosely held atom.", "The carriers' medians are weighted by the heat that each mode carries, and that of the free path needn't be the product of the other two. These medians follow whichever modes still carry the heat, so more scattering can raise them.", "Branches are counted from the lowest at each wavevector.", "The phonons' mesh has 315 wavevectors, and a listed mode's share of the heat is that of all its equivalent wavevectors together. The modes nearest Γ also stand for the longer waves that the mesh misses, so their shares, and those of the lowest frequencies, depend on the mesh. The four-phonon rates are sampled at random, so the lifetime and share of a mode that is scattered mostly that way can be far off.", "Tunnelling between branches is in the conductivity, and is left out of the shares of the heat and of the medians.", "The 4f levels of Dy, which scatter phonons and hold heat in a real crystal, are left out.", "An element's sites are numbered in the order in which the structure lists them.", "The heat capacity and the diffusivity too are the vibrations' alone.", "Wavevectors q are in the reciprocal axes of the conventional cell.", "Our tests of these vibrations against measurement had no crystal with a partly filled 4f shell in the core.", "The values leave out spin–orbit coupling.", "The remaining notes are on the crystal's structure and ground state.", "Dy is calculated as trivalent, with its 4f electrons held in the core, so their moment and levels are left out. Its PAW file is pslibrary's, regenerated with an added f projector that was set by agreement with VASP.", "The ground state's values with spin–orbit coupling are our DFT code's without it, plus the changes that VASP finds in r²SCAN, since our DFT code can't add it with our PAW files that hold 4f electrons in the core.", "r²SCAN can choose the wrong magnetic order, or give one to a crystal that really has none."], "caution": "Some of these results are doubtful; see the notes after them.", "values": {"conductivity_W_per_m_K": 1.3, "conductivity_by_axis_W_per_m_K": {"a": 1.6, "b": 1.1, "c": 1.2}, "principal_conductivities_W_per_m_K": [0.97, 1.4, 1.7], "isotopically_pure_conductivity_W_per_m_K": 1.3, "conductivity_in_100_nm_grains_W_per_m_K": 1.2, "conductivity_by_axis_within_one_100_nm_grain_W_per_m_K": {"a": 1.4, "b": 0.99, "c": 1.1}, "frequency_below_which_heat_is_carried_in_100_nm_grains_cm-1": {"50%": 49, "90%": 408}, "percent_of_heat_by_the_lowest_three_branches_in_100_nm_grains": 69, "lattice_thermal_diffusivity_mm2_per_s": 0.48, "isochoric_heat_capacity_MJ_per_m3_K": 2.77, "heat_carriers": {"median_free_path_nm": 8.8, "median_speed_km_per_s": 2.4, "median_lifetime_ps": 3.4, "percent_of_heat_capacity_that_carries_half_the_heat": 0.69}, "frequency_below_which_heat_is_carried_cm-1": {"50%": 46, "90%": 327}, "percent_of_heat_by_frequency_cm-1": {"0 to 100": 78, "100 to 200": 8, "200 to 300": 3, "300 to 400": 2, "400 to 500": 2, "500 to 600": 1, "600 to 700": 3, "over 700": 3}, "percent_of_heat_by_branch": {"1": 26, "2": 29, "3": 18, "4": 2, "5": 2, "6": 1, "7 to 63": 22}, "modes_that_carry_the_most_heat": [{"branch": 3, "at": "q = (1/9, 0, 0)", "equivalent_wavevectors": 2, "frequency_cm-1": 34, "speed_km_per_s": 4.2, "lifetime_ps": 8.8, "percent_of_heat": 2.9}, {"branch": 2, "at": "q = (1/9, 0, 0)", "equivalent_wavevectors": 2, "frequency_cm-1": 22, "speed_km_per_s": 3.0, "lifetime_ps": 13, "percent_of_heat": 2.2}, {"branch": 2, "at": "q = (1/9, 0, 1/5)", "equivalent_wavevectors": 2, "frequency_cm-1": 27, "speed_km_per_s": 2.8, "lifetime_ps": 14, "percent_of_heat": 2.0}, {"branch": 3, "at": "q = (0, 0, 1/5)", "equivalent_wavevectors": 2, "frequency_cm-1": 38, "speed_km_per_s": 3.7, "lifetime_ps": 7.4, "percent_of_heat": 2.0}, {"branch": 2, "at": "q = (0, 1/7, 0)", "equivalent_wavevectors": 2, "frequency_cm-1": 19, "speed_km_per_s": 2.7, "lifetime_ps": 17, "percent_of_heat": 2.0}, {"branch": 3, "at": "q = (0, 1/7, 1/5)", "equivalent_wavevectors": 2, "frequency_cm-1": 38, "speed_km_per_s": 4.1, "lifetime_ps": 5.5, "percent_of_heat": 1.9}, {"branch": 2, "at": "q = (1/9, 1/7, 1/5)", "equivalent_wavevectors": 2, "frequency_cm-1": 26, "speed_km_per_s": 2.5, "lifetime_ps": 15, "percent_of_heat": 1.9}, {"branch": 1, "at": "q = (0, 1/7, 0)", "equivalent_wavevectors": 2, "frequency_cm-1": 14, "speed_km_per_s": 2.0, "lifetime_ps": 28, "percent_of_heat": 1.8}], "heat_capacity_weighted_anharmonic_linewidth_percent_of_frequency": 5.8, "that_linewidth_without_four_phonon_scattering_percent": 3.3, "cubic_forces_at_classical_thermal_displacements_percent_of_harmonic": 19, "four_phonon_percent_of_heat_carrying_phonons_scattering": 24, "tunnelling_percent_of_conductivity": 32}, "structure": {"cell": {"a": 5.159, "b": 7.832, "c": 8.118, "alpha": 62.38, "beta": 74.08, "gamma": 85.28}, "sites": [["Dy", "2i", 0.066, 0.2501, 0.5209], ["Cu", "1a", 0, 0, 0], ["Te", "2i", 0.4926, 0.7273, 0.1531], ["S", "2i", 0.257, 0.7459, 0.7504], ["O", "2i", 0.1413, 0.743, 0.9371], ["O", "2i", 0.1485, 0.5837, 0.7385], ["O", "2i", 0.1763, 0.921, 0.5934], ["O", "2i", 0.2524, 0.9275, 0.1569], ["O", "2i", 0.2536, 0.5591, 0.3888], ["O", "2i", 0.2708, 0.1866, 0.7562], ["O", "2i", 0.4469, 0.2599, 0.287]], "relaxed_in": "r²SCAN", "starting_structure": "a measured one from the Crystallography Open Database"}, "ground_state": {"method": "r²SCAN", "program": "our DFT code", "energy_above_hull_meV_per_atom": 0, "magnetic_order_without_4f_moments": "antiferromagnetic"}, "notes_on_the_results": {"notes": ["The direction of the lowest principal value lies 29° from b.", "The conductivity would be 29% higher without four-phonon scattering, and unchanged in the relaxation-time approximation.", "Our own correction for the longest sound waves, which phono3py's mesh samples poorly, gives 11% of the conductivity.", "The grains' walls are taken to scatter every phonon. The conductivity in grains includes 0.43 W/(m K) of tunnelling, which was calculated again with the walls' scattering added to the modes' widths. The values by axis within one grain include tunnelling.", "Tunnelling isn't calculated again for the mean values without four-phonon scattering and with one isotope of each element, but is held at 0.43 W/(m K).", "By the fitted force constants, the lowest optical mode at Γ is 76 cm⁻¹, with 45% of its kinetic energy on O (20% on O2 and 12% on O7), 37% on Dy and 13% on Te; and the lowest mode of the waves that double the cell, at q = (0, 1/2, 1/2), is 37 cm⁻¹, with 45% of its kinetic energy on Te, 24% on Dy and 20% on O. Under 40 cm⁻¹ the fit can be off by tens of cm⁻¹, and can hide a weak instability. A mode can be low because its atoms are heavy, so these shares needn't show which atom is held most loosely.", "At 600 K its phonons are strongly damped. Heat then also shifts their frequencies, which is left out, and can change the value by a third or more.", "A separate calculation of its harmonic spectrum, by frozen waves, found no imaginary mode at its own wavevectors.", "The remaining notes are on the crystal's structure and ground state.", "Without a U, the gap in r²SCAN of a compound with moments on an open d shell can be several times too narrow."]}, "run_times": {"this_property": ["Drawing of randomly displaced supercells: 5 s on 4 vCPUs (AMD EPYC).", "Our DFT code, r²SCAN single point, 74 runs (spin-polarised): from 40 s (126 atoms, 4 k-points) to 4.4 min (210 atoms, 9 k-points) on 16 vCPUs, summing to 2.0 h.", "Our DFT code, PBEsol+U single point, 3 runs (42 atoms, spin-polarised): from 21 s (18 k-points) to 81 s (80 k-points) on 16 vCPUs (AMD EPYC), summing to 2.1 min.", "Our DFT code, PBEsol+U search for the lowest filling of the orbitals (42 atoms, 8 k-points, spin-polarised, light settings): 28 s on 4 vCPUs (AMD EPYC).", "Our DFT code, PBEsol+U relaxation (42 atoms, 18 k-points, spin-polarised, 11 steps): 3.7 min on 16 vCPUs (AMD EPYC).", "Our DFT code, PBEsol+U single point with band energies, 2 runs (42 atoms, 80 k-points, spin-polarised): 93 s (bands at 45 k-points) and 2.1 min (bands at 87 k-points) on 16 vCPUs (AMD EPYC).", "Our DFT code, PBEsol+U DFPT permittivity and Born charges with their ground state (42 atoms, 32 k-points, 32-point k-mesh for the field's response in a reduced basis, spin-polarised): 8.7 min on 32 vCPUs (AMD EPYC).", "phono3py and FourPhonon, phonon Boltzmann transport with three-phonon scattering and randomly sampled four-phonon processes, after a fit of force constants to given forces (21 atoms, 315 three-phonon q-points): 18 min on 16 vCPUs (AMD EPYC).", "Together these used 44 vCPU-hours."]}}